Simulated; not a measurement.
{"formula": "RuIrZn6", "space_group": "Pmm2", "property": "plasma frequency and Fermi velocity", "method": {"name": "r²SCAN", "program": "The DFT code and BoltzTraP2 26.3.1", "known_error": "In our tests on 28 metals, its plasma frequencies missed the measured ones by 13% in the median and were mostly too high, most of all in the magnets Fe and FeSn, at 1.7 and 2.6 times the measured."}, "notes": ["BoltzTraP2 interpolated the bands from 791 irreducible k-points. The sums over the Fermi surface are at 300 K, without spin–orbit coupling. The plasma frequency is Drude's, unscreened. All electrons are taken to have one mean free path λ, which isn't calculated. Correlations that make electrons heavier are left out."], "structure": {"cell": {"a": 4.25, "b": 5.255, "c": 4.85}, "sites": [["Ru", "1a", 0, 0, 0], ["Ir", "1d", 0.5, 0.5, 0.3231], ["Zn", "1b", 0, 0.5, 0.0104], ["Zn", "1c", 0.5, 0, 0.3072], ["Zn", "2g", 0, 0.2443, 0.5046], ["Zn", "2h", 0.5, 0.2526, 0.8199]], "relaxed_in": "r²SCAN", "starting_structure": "a calculated one from the Open Quantum Materials Database"}, "values": {"plasma_frequency_eV": 3.73, "rms_fermi_velocity_1e5_m_per_s": 4.99, "resistivity_times_mean_free_path_1e-16_ohm_m2": 18.8, "lowest_plasma_frequency_eV": 2.99, "highest_plasma_frequency_eV": 4.39, "resistivity_times_mean_free_path_along_best_axis_1e-16_ohm_m2": 15.1, "resistivity_times_mean_free_path_along_worst_axis_1e-16_ohm_m2": 28.6}, "ground_state": {"method": "r²SCAN", "program": "dft", "energy_above_hull_meV_per_atom": 28, "magnetic_order": "none"}, "notes_on_the_results": {"notes": ["The plasma frequency is 4.39 eV along a, 3.69 along c and 2.99 along b, with a root mean square of 3.73. On their own k-mesh, these sums have 0.29 states per eV and atom at the Fermi level.", "The resistivity times λ is 15.1 × 10⁻¹⁶ Ω m² along a, 17.0 along c and 28.6 along b, with a harmonic mean of 18.8."]}, "run_times": {"this_property": ["r²SCAN single point with band energies (8 atoms, 420 k-points, bands at 128 k-points): 33 s on 4 vCPUs (AMD EPYC).", "r²SCAN single point with band energies, 4 runs (8 atoms, 420 k-points): from 12 s (bands at 325 k-points) to 15 s (bands at 320 k-points) on 16 vCPUs (AMD EPYC), summing to 54 s.", "BoltzTraP2, band interpolation and Boltzmann transport, 3 runs (8 atoms, 5 bands): from 4 s (128 irreducible k-points) to 6 s (791 irreducible k-points) on 4 vCPUs (Intel Xeon), summing to 15 s.", "Together these used 18 vCPU-minutes."]}}